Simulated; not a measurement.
{"film": "amorphous In–Ga–Zn oxide (In:Ga:Zn = 3:1:2)", "defect": "an oxygen vacancy", "method": "Plane-wave PAW DFT in VASP 6.6.1, with the potentials In_d, Ga_d_GW, Zn, O and H, at 450 eV, in a periodic amorphous cell of about 72 metal atoms, made self-consistent at the one k-point (¼, ¼, ¼). Each run begins with a rough one in PBEsol, which in a charged cell gives a BRMIX warning, as it starts from neutral atoms. Every run is a single point at a structure that r²SCAN relaxed in our DFT code, in a cell that a learned potential had quenched. A defect's structure is a minimum from a search about one site. It needn't be the lowest there, nor its charge the stable one. The cell has one defect for about 100 O, and a uniform background cancels any charge. Its O are matched to the perfect film's by the least movement, which also names any vacant site, and a distance from the defect is from the nearest of that site and its H. The O K edge is the absorption of X-rays by one O's 1s electron, in the dipole approximation, as the mean of three polarisations. The cell is made self-consistent, without spin, with a whole 1s electron or half of one taken from that O and from the cell, in the meta-GGA r²SCAN or LAK. With that density held, the empty levels are found at four special k-points. A line's energy is its level, plus the cost in total energy of the whole hole in the same functional, plus one constant for each method, which puts crystalline ZnO's highest peak at 537.6 eV, the median of seven published spectra, which span 1.1 eV. Lines are Gaussians, 1 eV wide at half height, and there are no vibrations or excitations of a second electron. Everything is for 528 to 548 eV. The edge is where the cross-section first reaches 0.25 Mb, the mean energy is weighted by it, and a peak is a maximum that stands out by 3% of the highest. An initial-state shift is the depth of r²SCAN's 1s level with no hole, less the mean in the perfect cell. For that, the levels of the half of the atoms that lie furthest from the defect are aligned with the perfect cell's. The O is the hydroxyl's, or at a vacancy the one within 4 Å whose level the vacancy changes most, up or down. It's compared with the O at the same site of the perfect film. A film's spectrum would be the mean over all its O. The initial-state shifts aren't corrected for the charged defect's periodic images or background. In, Ga and Zn count as bonded to O within 2.65, 2.35 and 2.5 Å, and to H within 2.45, 2.2 and 2.25, and H to O within 1.3.", "film's_making": "The film is modelled by 7 cubic, periodic and stoichiometric cells of 168 atoms, with no surface and no hydrogen of their own. A learned potential cooled each from a melt, at 10 K/ps from 1,900 to 700 K, at no pressure. 1 more of this film's cells was dropped for beginning to crystallise. r²SCAN relaxed the cells to zero pressure, though a cube keeps a shear stress of about 1 GPa, and aged them: it put a vacancy (neutral, and +2) or a proton at each O, or a hydride beside each metal atom, relaxed, undid that and relaxed again, and kept any form that was over 0.04 eV lower with no O–O or metal–metal bond. A wider search can still find lower ones. A sputtered or ALD film isn't made so, and its structure may differ.", "known_errors": "At three sites in r²SCAN with a whole hole, a 3×3×3 mesh in place of the four k-points changed the cross-section by 1% on average, and moved the edge and peaks by at most 0.1 eV, though a faint peak can come or go. No larger cell was tried, and no second code has repeated a spectrum.", "lab_check": "Six measured peaks of crystalline β-Ga₂O₃, In₂O₃ and Mg(OH)₂ were compared with our nearest ones. On the scale that we had fixed beforehand, from the highest peaks of ZnO and MgO, r²SCAN's with a whole hole were 1.0 eV off on average, or 30% of the peaks' spacing, which misses our bar of 15%. That matched different peaks of MgO, so after seeing the spectra we set the scale here on ZnO alone. On it the miss is 0.5 eV (15%) with a whole hole in either functional, which is no fresh test. Half a hole does as well on the oxides, but gives no separate first peak in the hydroxide. The heights weren't checked, and we found no measured spectrum of a film like these or of a defect.", "series": "O K edges: oxygen vacancies in amorphous In–Ga–Zn oxide (In:Ga:Zn = 3:1:2)", "cell": {"name": "cell 3, site 132", "atoms_with_no_defect": "In36 Ga12 Zn24 O96", "side_Å": 13.04, "film's_density_g/cm³": 6.19}, "charge": "+2", "metals_about_the_vacant_site_in_the_perfect_film": "InGaZn2", "atoms_within_4_Å_of_the_defect_or_described_below,_by_their_numbers_in_this_cell,_xyz_in_Å": "the vacant site: 0.00 0.00 0.00; Zn 52: 0.19 1.63 1.08; O 129: 1.78 0.42 0.87; Zn 62: 0.42 -1.76 -1.46; O 159: 1.51 -0.39 -2.08; In 2: -1.92 -0.86 1.52; Ga 37: 2.38 0.71 -0.84; O 81: -1.14 2.52 -0.32; O 115: -0.96 0.87 2.54; O 160: -2.97 0.23 0.14; O 111: 0.47 -3.13 -0.13; O 107: -0.48 -1.86 2.68; In 33: -2.60 1.36 -1.57; O 126: 2.07 2.51 -1.22; O 85: -1.10 1.60 -2.96; In 21: 0.23 2.90 -2.05; O 73: -2.54 -2.52 0.33; Zn 56: 0.80 -3.07 1.80; Zn 68: 0.22 -0.35 3.74; O 156: 0.86 3.32 1.57; O 136: -0.93 -2.82 -2.44; In 31: 3.09 -0.41 2.45; Zn 58: -1.39 -3.67 -0.65", "about_this_form": ["The perfect film here is a lower form of the cell, to which the search for this defect led."], "O": "atom 160", "is": "the most changed O within 4 Å", "neighbours_(and_how_many_O_each_metal_has)": "In at 2.05 Å (5 O), In at 2.08 Å (5 O), In at 2.20 Å (6 O)", "from_the_defect_Å": 2.98, "in_the_perfect_film": "In at 2.08 Å (6 O), In at 2.08 Å (5 O), In at 2.21 Å (6 O)", "moved_from_there_Å": 0.05, "initial-state_shift_in_r²SCAN_eV": -0.25, "of_which_the_change_from_the_perfect_film_eV": 0.45, "absorption_in_the_perfect_film": {"cross-section_in_Mb_at_every_0.5_eV_from_528_eV": {"r²SCAN, whole hole": "0.00 0.00 0.00 0.01 0.04 0.10 0.24 0.47 0.66 0.82 0.89 0.74 0.58 0.58 0.71 0.74 0.67 0.59 0.57 0.59 0.64 0.66 0.63 0.59 0.58 0.57 0.50 0.39 0.38 0.39 0.39 0.39 0.35 0.34 0.33 0.32 0.32 0.33 0.34 0.38 0.41", "r²SCAN, half a hole": "0.00 0.00 0.01 0.04 0.08 0.16 0.30 0.45 0.64 0.86 0.90 0.77 0.70 0.76 0.80 0.79 0.76 0.72 0.71 0.75 0.78 0.77 0.74 0.74 0.78 0.75 0.59 0.49 0.47 0.46 0.48 0.45 0.42 0.41 0.38 0.37 0.36 0.37 0.41 0.44 0.45", "LAK, whole hole": "0.00 0.00 0.00 0.01 0.04 0.10 0.25 0.45 0.62 0.78 0.86 0.74 0.60 0.61 0.71 0.71 0.64 0.56 0.55 0.57 0.61 0.63 0.61 0.57 0.56 0.56 0.50 0.39 0.38 0.40 0.40 0.39 0.35 0.33 0.33 0.31 0.32 0.32 0.34 0.38 0.40"}, "peaks_in_eV_(and_Mb)": {"r²SCAN, whole hole": "532.9 (0.89), 535.3 (0.75), 538.4 (0.66)", "r²SCAN, half a hole": "532.8 (0.91), 535.0 (0.80), 538.0 (0.78), 540.1 (0.79)", "LAK, whole hole": "532.9 (0.86), 535.2 (0.73), 538.4 (0.63), 542.5 (0.40)"}, "edge_eV": {"r²SCAN, whole hole": 531.02, "r²SCAN, half a hole": 530.84, "LAK, whole hole": 531.01}, "mean_energy_eV": {"r²SCAN, whole hole": 538.25, "r²SCAN, half a hole": 538.36, "LAK, whole hole": 538.26}}, "absorption_with_the_defect": {"cross-section_in_Mb_at_every_0.5_eV_from_528_eV": {"r²SCAN, whole hole": "0.00 0.00 0.00 0.02 0.08 0.21 0.40 0.57 0.68 0.76 0.77 0.63 0.47 0.46 0.60 0.79 0.75 0.58 0.48 0.51 0.58 0.60 0.59 0.57 0.58 0.60 0.60 0.56 0.46 0.37 0.33 0.36 0.41 0.39 0.34 0.30 0.30 0.32 0.36 0.41 0.45", "r²SCAN, half a hole": "0.00 0.00 0.01 0.05 0.14 0.31 0.50 0.60 0.69 0.81 0.82 0.66 0.55 0.60 0.79 0.88 0.80 0.67 0.62 0.66 0.69 0.68 0.66 0.68 0.72 0.76 0.75 0.67 0.54 0.43 0.42 0.47 0.48 0.44 0.38 0.35 0.35 0.37 0.41 0.46 0.49", "LAK, whole hole": "0.00 0.00 0.00 0.04 0.12 0.25 0.40 0.53 0.63 0.71 0.73 0.61 0.47 0.47 0.63 0.81 0.74 0.54 0.46 0.49 0.55 0.57 0.56 0.54 0.57 0.59 0.58 0.54 0.44 0.37 0.33 0.37 0.41 0.39 0.33 0.29 0.30 0.32 0.37 0.42 0.45"}, "peaks_in_eV_(and_Mb)": {"r²SCAN, whole hole": "532.8 (0.78), 535.6 (0.80), 538.5 (0.60), 541.0 (0.60), 544.1 (0.41)", "r²SCAN, half a hole": "532.8 (0.84), 535.5 (0.88), 538.1 (0.69), 540.7 (0.76), 543.8 (0.48)", "LAK, whole hole": "532.8 (0.73), 535.6 (0.81), 538.5 (0.57), 540.6 (0.59), 544.0 (0.41)"}, "edge_eV": {"r²SCAN, whole hole": 530.62, "r²SCAN, half a hole": 530.35, "LAK, whole hole": 530.51}, "mean_energy_eV": {"r²SCAN, whole hole": 538.3, "r²SCAN, half a hole": 538.33, "LAK, whole hole": 538.3}}, "change_from_the_perfect_film_eV": {"edge": {"r²SCAN, whole hole": -0.4, "r²SCAN, half a hole": -0.49, "LAK, whole hole": -0.5}, "mean energy": {"r²SCAN, whole hole": 0.05, "r²SCAN, half a hole": -0.02, "LAK, whole hole": 0.04}}, "run_times": ["r²SCAN ground state, with core levels and field gradients, in VASP, 2 runs (167 to 168 atoms): 568 to 671 s each on 16 vCPUs (AMD EPYC, Intel Xeon).", "r²SCAN single point with a core hole, and its absorption at that density, in VASP, 2 runs (167 to 168 atoms): 2,250 to 2,934 s each on 16 vCPUs (AMD EPYC, Intel Xeon).", "r²SCAN single point with half a core hole, and its absorption at that density, in VASP, 2 runs (167 to 168 atoms): 1,987 to 2,647 s each on 16 vCPUs (AMD EPYC, Intel Xeon).", "LAK single point with a core hole, and its absorption at that density, in VASP, 2 runs (167 to 168 atoms): 2,088 to 2,374 s each on 16 vCPUs (Intel Xeon).", "LAK ground state, with core levels and field gradients, in VASP, 2 runs (167 to 168 atoms): 535 to 694 s each on 16 vCPUs (AMD EPYC, Intel Xeon)."]}